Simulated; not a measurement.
{"formula": "K3Na2TcO6", "space_group": "C2/m", "property": "band gap", "method": {"name": "HSE06, without phonons or spin–orbit coupling, but for the values that name the coupling", "program": "dft", "known_error": "In our tests on 25 oxides of early transition metals to which it gave 2 to 4 eV, HSE06 missed the measured gap, mostly an edge of absorption, by 0.4 eV on average, and was usually too wide."}, "notes": ["Coordinates of k are in the reciprocal axes of the conventional cell."], "values": {"band_gap_eV": 2.71, "gap_type": "indirect", "valence_top_at": "zone-boundary point k = (0, 1, 0.5)", "conduction_bottom_at": "zone-boundary point k = (0, 1, 0)", "least_direct_gap_eV": 2.81, "least_direct_gap_at": "zone-boundary point k = (0.5, 0.5, −0.5)", "band_gap_with_spin_orbit_eV": 2.7}, "structure": {"cell": {"a": 5.811, "b": 10.015, "c": 6.151, "beta": 108.11}, "sites": [["K", "2a", 0, 0, 0], ["K", "4g", 0, 0.3236, 0], ["Na", "4h", 0, 0.1659, 0.5], ["Tc", "2d", 0, 0.5, 0.5], ["O", "4i", 0.2971, 0, 0.6889], ["O", "8j", 0.1965, 0.3655, 0.6842]], "relaxed_in": "r²SCAN", "starting_structure": "a calculated one from the Alexandria database"}, "ground_state": {"method": "r²SCAN", "program": "dft", "energy_above_hull_meV_per_atom": 10, "band_gap_eV": 1.79, "magnetic_order": "none"}, "notes_on_the_results": {"notes": ["The gap with spin–orbit coupling is HSE06's, less the 0.01 eV that the coupling takes from the gap in r²SCAN on this structure."]}, "run_times": {"this_property": ["HSE06 single point with band energies (12 atoms, 63 k-points, bands at 5 k-points): 35 s on 16 vCPUs (Intel Xeon).", "r²SCAN+SOC single point with band energies (12 atoms, 63 k-points, with a search for the band edges over many further k-points): 22 s on 16 vCPUs (Intel Xeon).", "Together these used 15 vCPU-minutes.", "Of these, the runs added for a study of the band edges with spin–orbit coupling (methods run: r²SCAN+SOC) used 5.9 vCPU-minutes.", "A calculation may also rest on runs that weren't added for it."]}}